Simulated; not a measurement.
{"formula": "SrCa3Cu2", "space_group": "C2/m", "property": "plasma frequency and Fermi velocity", "method": {"name": "r²SCAN", "program": "The DFT code and BoltzTraP2 26.3.1", "known_error": "In our tests on 28 metals, its plasma frequencies missed the measured ones by 13% in the median and were mostly too high, most of all in the magnets Fe and FeSn, at 1.7 and 2.6 times the measured."}, "notes": ["BoltzTraP2 interpolated the bands from 2944 irreducible k-points. The sums over the Fermi surface are at 300 K, without spin–orbit coupling. The plasma frequency is Drude's, unscreened. All electrons are taken to have one mean free path λ, which isn't calculated. Correlations that make electrons heavier are left out."], "structure": {"cell": {"a": 17.603, "b": 4.211, "c": 12.569, "beta": 123.58}, "sites": [["Sr", "4i", 0.154, 0, 0.2421], ["Ca", "4i", 0.156, 0, 0.7517], ["Ca", "4i", 0.4117, 0, 0.0633], ["Ca", "4i", 0.4128, 0, 0.5527], ["Cu", "4i", 0.2348, 0, 0.5362], ["Cu", "4i", 0.2355, 0, 0.0378]], "relaxed_in": "r²SCAN", "starting_structure": "a calculated one from the Alexandria database"}, "values": {"plasma_frequency_eV": 3.23, "rms_fermi_velocity_1e5_m_per_s": 4.24, "resistivity_times_mean_free_path_1e-16_ohm_m2": 21.4, "lowest_plasma_frequency_eV": 2.91, "highest_plasma_frequency_eV": 3.5, "resistivity_times_mean_free_path_along_best_axis_1e-16_ohm_m2": 18.6, "resistivity_times_mean_free_path_along_worst_axis_1e-16_ohm_m2": 25.1}, "ground_state": {"method": "r²SCAN", "program": "dft", "energy_above_hull_meV_per_atom": 16, "magnetic_order": "none"}, "notes_on_the_results": {"notes": ["The plasma frequency is 3.50 eV along b, 3.24 at 13° from the normal to the bc plane and 2.91 at 13° from c, with a root mean square of 3.23. On their own k-mesh, these sums have 0.72 states per eV and atom at the Fermi level.", "The resistivity times λ is 18.6 × 10⁻¹⁶ Ω m² along b, 21.6 at 2° from a and 25.1 at 2° from the normal to the ab plane, with a harmonic mean of 21.4."]}, "run_times": {"this_property": ["r²SCAN single point with band energies, 12 runs (12 atoms, 144 k-points): from 17 s (bands at 62 k-points) to 57 s (bands at 982 k-points) on 16 vCPUs (AMD EPYC), summing to 7.0 min.", "BoltzTraP2, band interpolation and Boltzmann transport, 5 runs (12 atoms): from 3 s (8 bands, 62 irreducible k-points) to 35 s (9 bands, 2,944 irreducible k-points) on 4 vCPUs (AMD EPYC), summing to 55 s.", "Together these used 1.9 vCPU-hours."]}}